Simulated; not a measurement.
{"formula": "Y5Si4", "space_group": "Pnma", "property": "vacancy", "of": {"defect": "Si vacancy", "site": ["Si", "8d", 0.1406, 0.0416, 0.9743], "charge": 0}, "method": {"name": "r²SCAN supercell, relaxed in a fixed cell", "program": "dft", "known_error": "In 25 pure metals the vacancy's energy was 0.3 eV from the measured one on average and up to 1.1 eV off; no alloy or metallic compound was checked, and of magnetic compounds only two oxides, whose O vacancies were 0.3 and 0.9 eV too high."}, "notes": ["It is in a ferromagnetic supercell of 72 atoms that repeats every 10.7 Å.", "In the compound the chemical potential of Si is at most its element's, and wherever it is lower, the vacancy costs less by as much.", "An element's sites are numbered in the order in which the structure lists them."], "caution": "The crystal's structure or ground state is in some doubt; see the notes after the results.", "structure": {"cell": {"a": 7.468, "b": 14.657, "c": 7.683}, "sites": [["Y", "4c", 0.1411, 0.25, 0.0099], ["Y", "8d", 0.0333, 0.598, 0.6835], ["Y", "8d", 0.1862, 0.622, 0.1788], ["Si", "4c", 0.0173, 0.25, 0.6012], ["Si", "4c", 0.2561, 0.25, 0.375], ["Si", "8d", 0.1406, 0.0416, 0.9743]], "relaxed_in": "r²SCAN", "starting_structure": "a calculated one from the Materials Project"}, "values": {"formation_energy_with_its_atom_put_in_its_element_eV": 2.46, "the_same_with_no_atom_moved_eV": 2.68, "element_as": "Si (space group Fd-3m)", "change_of_net_moment_muB": -2.2}, "ground_state": {"method": "r²SCAN", "program": "dft", "energy_above_hull_meV_per_atom": 12, "magnetic_order": "ferromagnetic", "kind_of_order_is_decided_in_this_method": false}, "notes_on_the_results": {"notes": ["Of the sites that DFT relaxed, the cheapest is Si3.", "Relaxing moves the nearest atoms: 1 Si by 0.14 Å outwards; 2 Y by 0.13 to 0.25 Å inwards.", "A learned potential (PET-OMat) gave DFT its first guesses, and found no other low minimum by pushing the atoms around this vacancy. Also relaxed: Si1, 0.09 eV higher (its largest move is Y's 0.30 Å); Si2, 0.32 eV higher (its largest move is Y's 0.41 Å). Part of that comparison is only on the relaxation's coarser k-points.", "The remaining notes are on the crystal's structure and ground state.", "The magnetic order is undecided, since the lowest states are too close to rank with confidence. DFT often gives a metal weak moments that the real one lacks, so this one's may not be real."]}, "run_times": {"this_property": ["The learned potential PET-OMat, relaxations of a supercell with a vacancy (71 atoms, 3 defect positions): 45 s on 16 vCPUs (AMD EPYC).", "r²SCAN relaxation in a fixed cell, 6 runs (16 k-points, spin-polarised): from 4.1 min (71 atoms, 5 steps) to 12 min (71 atoms, 7 steps) on 16 vCPUs (AMD EPYC), summing to 43 min.", "r²SCAN single point, 5 runs (spin-polarised): from 45 s (36 atoms, 32 k-points) to 5.2 min (71 atoms, 16 k-points) on 16 vCPUs (AMD EPYC), summing to 17 min.", "r²SCAN single point, 2 runs (71 atoms, 108 k-points, spin-polarised): 9.6 to 12 min each on 32 vCPUs (AMD EPYC).", "Together these used 28 vCPU-hours.", "Its runs, timed or not, include those on the perfect crystal, but not any shared ones behind its element's energy."]}}